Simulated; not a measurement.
{"formula": "LaSn", "space_group": "Cmcm", "property": "orbital make-up of the electronic states", "method": {"name": "r²SCAN, with Löwdin's projections of the states", "program": "our DFT code", "known_error": "In our tests on 61 crystals, our DFT code and VASP agreed within 0.05 eV on a centre and 1 point on a share nine times in ten, but another choice of orbitals often changes a share by 10 to 60% of itself, and typically moves a centre by 0.1 eV, or by 0.3 for an early metal's d and 0.7 for a metal's p."}, "notes": ["Our DFT code projects the states on free atoms' orbitals, made orthogonal by Löwdin's method, and our own script averages over energy, so counts and shares are approximate.", "A shell's centre is the mean energy of the middle 80% of its filled states, over all its element's atoms, and its marks are the means around their 10% and 90% points. Its count includes its share of the bonds, so a formally empty shell has one too.", "Energies are from the Fermi level, and states are counted down to −12 eV, or −17 for La 5d, Sn 5s and Sn 5p. A shell may have gaps between its marks, so its centre is a mean and needn't be a level. Weight in a distant band can pull a mark far out, and the centre too.", "Densities of states are of both spins, and are converged to about 5%, except beside narrow peaks and in dips. Those at the Fermi level are averaged over about 0.1 eV, so beside a steep edge they take in its tail.", "The rest of the states lies in shells that aren't named, such as most elements' outer s, or in no orbital, as between the atoms. Most metals' empty p shells aren't projected on, so their neighbours' counts and shares take in part of that weight.", "The d shell of La is wide enough to take in part of the neighbours' states, so its weight in the filled states and at the Fermi level can be too high.", "The f shell of La is empty in the free atom, so its count is mixed in from other states, and its weight in the filled states and at the Fermi level depends much on the projection.", "These states are calculated without spin–orbit coupling, which would split Sn 5p."], "structure": {"cell": {"a": 4.839, "b": 12.006, "c": 4.446}, "sites": [["La", "4c", 0, 0.1361, 0.25], ["Sn", "4c", 0, 0.4136, 0.25]], "relaxed_in": "r²SCAN", "starting_structure": "a calculated one from the Materials Project"}, "values": {"filled_shells": {"La 5d": {"electrons_per_atom": 2.2, "centre_eV": -1.61, "lower_mark_eV": -5.7, "upper_mark_eV": -0.2}, "La 4f": {"electrons_per_atom": 0.1, "centre_eV": -1.45, "lower_mark_eV": -4.4, "upper_mark_eV": -0.2}, "Sn 5s": {"electrons_per_atom": 1.4, "centre_eV": -7.24, "lower_mark_eV": -8.7, "upper_mark_eV": -5.0}, "Sn 5p": {"electrons_per_atom": 2.8, "centre_eV": -2.05, "lower_mark_eV": -4.4, "upper_mark_eV": -0.9}}, "states_at_the_fermi_level_per_eV_per_atom": 0.72, "mean_states_per_eV_per_atom_in_ranges_from_the_fermi_level": {"−1.5 to 0 eV": 0.67, "−0.3 to 0 eV": 0.83, "0 to 0.3 eV": 0.67, "0 to 1.5 eV": 0.84}, "shares_at_the_fermi_level_percent": {"La 5d": 72, "Sn 5p": 19, "La 4f": 4, "Sn 5s": 1, "the rest": 4}, "states_at_the_fermi_level_per_eV_per_atom_of_its_element": {"La 5d": 1.04, "La 4f": 0.065, "Sn 5s": 0.007, "Sn 5p": 0.28}}, "ground_state": {"method": "r²SCAN", "program": "our DFT code", "energy_above_hull_meV_per_atom": 0, "magnetic_order": "none"}, "notes_on_the_results": {"notes": ["Within 1.5 eV of the Fermi level the density of states, per eV and atom and averaged over about 0.1 eV, is highest (2.27) at the upper end of that range. Within 1.5 eV of the Fermi level it is lowest (0.20) at −0.90 eV."]}, "run_times": {"this_property": ["Our DFT code, r²SCAN single point with density of states (4 atoms, 8×8×8 k-mesh, 15×15×15 k-mesh for the density of states): 12 s on 16 vCPUs (AMD EPYC)."]}}